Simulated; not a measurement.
{"formula": "LiTl3Co2Cl8", "space_group": "P-3m1", "property": "Bader charges", "method": {"name": "r²SCAN+U+rVV10 (U = 2.3 eV on Co), with Bader's analysis of the density", "program": "our DFT code", "known_error": "In our tests on over 100 crystals, our DFT code's and VASP's mean charges of an element differed by 0.01 e in the median, and by about 0.3 e at most, in perchlorates, where our DFT code's match a calculation with all the electrons."}, "notes": ["A Bader charge is not an oxidation state: in a salt it's usually smaller, and in an alloy it also counts how the atoms share the space.", "Our own script averages the atoms' charges, and gives any maximum of the density on a bond between two like atoms of a non-metal or metalloid to those atoms.", "The values leave out spin–orbit coupling.", "The remaining notes are on the crystal's structure and ground state.", "In our tests on five chlorides and bromides, the gap in r²SCAN with a U was up to 1.5 eV too narrow.", "r²SCAN+U+rVV10 can choose the wrong magnetic order, or give one to a crystal that really has none."], "values": {"mean_charges_e": {"Li": 0.92, "Tl": 0.79, "Co": 1.22, "Cl": -0.72}, "mean_basin_volumes_Å3": {"Li": 3.6, "Tl": 31.5, "Co": 12.4, "Cl": 30.5}}, "structure": {"cell": {"a": 6.938, "c": 8.803}, "sites": [["Li", "1a", 0, 0, 0], ["Tl", "1b", 0, 0, 0.5], ["Tl", "2d", "1/3", "2/3", 0.121], ["Co", "2d", "1/3", "2/3", 0.71], ["Cl", "2d", "1/3", "2/3", 0.457], ["Cl", "6i", 0.1611, 0.8389, 0.8152]], "relaxed_in": "r²SCAN+U+rVV10 (U = 2.3 eV on Co)", "starting_structure": "a calculated one from the Alexandria database"}, "ground_state": {"method": "r²SCAN+U+rVV10", "program": "our DFT code", "energy_above_hull_meV_per_atom": 47, "magnetic_order": "antiferromagnetic"}, "run_times": {"this_property": ["Our DFT code, r²SCAN+U+rVV10 single point with Bader charges (28 atoms, 72 k-points, spin-polarised): 73 s on 16 vCPUs (Intel Xeon)."]}}